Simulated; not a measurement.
{"material": "amorphous Hf₅₇Al₂₄Mg₁₉ oxide", "nominal_atomic_percent": {"Al": 8.92, "Hf": 21.19, "Mg": 7.06, "O": 62.83}, "how_its_cells_were_made": "The learned potential PET-MAD-S 1.6 cooled 6 melts of about 100 atoms (starting temperature 3900 to 4400 K) at 87 to 97 K/ps, with its pressure corrected to DFT's, to 45% of their starting temperature, and then to 300 K in a few ps. VASP, in r²SCAN+rVV10 without spin, then relaxed each glass's atoms and volume at 0 K. Springs kept the hot anions from pairing. So fast a quench leaves more disorder than a real glass has, and the composition may really crystallise or unmix.", "cell": "Number 2 of 6. One cell's values scatter about the glass's.", "atoms_in_the_cell": {"Al": 10, "Hf": 21, "Mg": 7, "O": 64}, "structure": {"method": "A learned potential's quench, last relaxed in r²SCAN+rVV10 by our DFT code.", "cubic_cell_side_angstrom": 10.741, "positions_angstrom": {"Al": [[7.25, 0.25, 1.76], [1.84, 4.58, 2.91], [5.59, 8.97, 6.52], [2.71, 9.23, 2.59], [8.39, 8.27, 8.04], [3.98, 0.36, 4.65], [7.47, 2.92, 0.9], [8.26, 1.99, 3.84], [0.69, 2.47, 8.1], [10.06, 9.32, 10.41]], "Hf": [[3.47, 0.49, 7.4], [2.78, 9.22, 9.76], [6.35, 1.65, 6.69], [0.59, 9.79, 7.18], [8.11, 7.27, 1.23], [2.37, 5.54, 9.43], [3.77, 0.97, 1.34], [0.26, 1.9, 0.84], [10.32, 9.81, 2.54], [8.63, 9.98, 5.19], [4.62, 3.97, 1.28], [1.89, 4.7, 6.27], [6.74, 10.33, 9.35], [0.39, 7.17, 4.41], [8.1, 5.22, 8.94], [10.29, 5.05, 1.27], [5.67, 5.42, 6.37], [7.12, 5.38, 3.55], [0.87, 1.73, 4.64], [9.19, 4.11, 5.8], [5.52, 8.56, 1.4]], "Mg": [[3.92, 6.44, 3.63], [4.13, 3.26, 4.56], [5.54, 3.66, 8.9], [5.41, 7.34, 9.2], [2.85, 7.7, 6.44], [3.27, 2.43, 9.58], [8.6, 2.21, 9.22]], "O": [[6.53, 7.14, 2.65], [6.43, 7.17, 0.11], [6.91, 9.2, 5.41], [0.58, 0.9, 2.77], [1.96, 3.66, 8.44], [9.32, 9.36, 7.03], [7.47, 0.91, 0.06], [9.06, 3.83, 7.83], [5.47, 10.59, 1.87], [0.66, 9.19, 9.3], [9.97, 8.26, 1.1], [1.37, 0.87, 7.74], [2.02, 6.21, 7.59], [7.26, 3.5, 9.94], [3.87, 4.38, 6.33], [2.37, 6.36, 4.88], [2.66, 9.3, 7.7], [0.7, 5.92, 2.8], [5.17, 1.57, 5.04], [5.22, 5.11, 4.29], [0.43, 3.08, 6.43], [8.85, 5.88, 2.55], [2.18, 1.9, 0.41], [10.51, 2.12, 9.55], [4.84, 7.3, 6.58], [4.9, 2.24, 0.21], [3.99, 8.09, 2.65], [2.64, 9.8, 0.94], [2.06, 3.62, 4.37], [1.01, 8.32, 5.95], [0.86, 3.58, 1.87], [7.6, 0.97, 8.16], [8.65, 0.14, 3.21], [7.72, 3.62, 4.34], [10.69, 0.13, 5.47], [8.95, 6.69, 8.01], [9.27, 3.2, 1.0], [6.51, 3.58, 6.96], [10.58, 5.49, 5.49], [5.46, 10.55, 7.56], [3.19, 0.06, 3.17], [6.52, 4.32, 1.72], [3.33, 5.19, 2.22], [8.53, 9.2, 9.58], [3.43, 7.28, 9.73], [0.86, 5.57, 10.59], [3.36, 0.37, 9.45], [7.91, 1.19, 5.44], [9.87, 2.69, 4.32], [4.0, 2.58, 2.61], [3.98, 4.42, 10.08], [8.85, 5.82, 10.69], [5.09, 9.29, 10.19], [9.55, 8.51, 4.03], [2.69, 1.22, 5.55], [4.54, 2.16, 7.97], [6.13, 5.62, 8.44], [10.21, 0.0, 0.68], [7.25, 1.92, 2.37], [6.66, 8.51, 8.05], [7.49, 9.24, 1.43], [7.56, 5.75, 5.55], [4.13, 9.7, 5.65], [1.19, 8.73, 3.17]]}}, "density": {"method": "The volume that VASP's r²SCAN+rVV10 gave after the learned potential's quench.", "known_error": "It was 4% from the measured density (root mean square) in 45 oxide glasses and dense films.", "g_per_cm3": 6.98}, "thermal_conductivity": {"method": "Calculated by the harmonic theory of Allen and Feldman, in r²SCAN+rVV10 without spin, by our plane-wave PAW DFT code. That relaxed the cell's atoms again at its volume, to 0.003 eV/Å, and found its force constants by perturbation theory, at 500 eV and Γ. They were interpolated to 4×4×4 wavevectors, with the long-ranged forces of the Born charges. A mode's diffusivity sums its couplings to the others by the heat flux, and we gave that sum's delta function a Gaussian's standard deviation of 1.2 meV, which is four spacings of the lower half of the modes. The modes have Bose–Einstein statistics, and the structure is frozen at every temperature. Anharmonicity, the long free paths of sound waves, any electrons' heat and a film's interfaces are left out.", "known_error": "It usually reads low, and it failed its check on films. For about 55 bulk oxide glasses at room temperature, it gave a median 0.8 of the measured value, and 0.65 to 1.1 for eight in ten. About a quarter of those were measured as diffusivities, which we multiplied by our own heat capacities. For 19 oxide and nitride films the median was 0.8 too, but that range was 0.5 to 1.6, and it predicted the changes between one laboratory's films no better than assuming none. In–Zn and In–Ga–Zn oxides read 0.45 to 0.75, and no oxide of Hf or Zr could be checked. Other temperatures are nearly unchecked, and the cold values can be much lower still, as Si₃N₄'s was at 100 K.", "at_300_k_w_per_m_k": 0.809, "along_x_y_and_z_at_300_k_w_per_m_k": [0.806, 0.8, 0.823], "by_temperature_w_per_m_k": {"100 K": 0.362, "150 K": 0.522, "200 K": 0.648, "250 K": 0.741, "300 K": 0.809, "400 K": 0.896, "500 K": 0.946, "600 K": 0.976}}, "dielectric_response": {"method": "Perturbation theory in r²SCAN+rVV10 by our DFT code, on a shifted 2×2×2 mesh, with the ions' part from the harmonic modes at Γ. One soft mode can dominate that part in a cell.", "known_error": "These weren't themselves checked against measurements. In 356 oxide cells both constants were a median 2% above those of a method in VASP, whose static constant erred by about 25% against measured oxides. That one was 1.6 to 1.8 times too high for five of nine films with much La or Zr, and only 0.4 to 0.6 of the four highest measured constants, those of Nb₂O₅, SrTa₂O₆, LaLuO₃ and a bismuth borate.", "electronic_dielectric_constant": 3.67, "static_dielectric_constant": 14.3, "mean_born_charges_e": {"Al": 2.89, "Hf": 4.73, "Mg": 2.13, "O": -2.24}}, "run_times": ["r²SCAN+rVV10 relaxation, perturbation theory with a field and Allen–Feldman sums in our DFT code (102 atoms): 643 s on 16 vCPUs (AMD EPYC)."]}